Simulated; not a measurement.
{"formula": "CrNb3Se6", "space_group": "P1", "property": "magnetic ordering temperature, exchange couplings and magnons", "method": {"name": "r²SCAN fit to collinear orders' energies, with a classical Monte Carlo", "program": "The DFT code and UppASD 6.0.2", "known_error": "On insulators in our tests, it came within a quarter of the measured ordering temperature for 8 of 17, and was mostly too high."}, "notes": ["The couplings are from the energies of collinear orders, with the relaxed crystal held. 18 runs were made, in cells of up to 40 atoms. The k-meshes have 24 to 60 points.", "The Curie–Weiss temperature is much rougher than an ordering temperature, and can have the wrong sign where couplings compete.", "With the same couplings, quantum spins S would have mean-field and Curie–Weiss temperatures (S + 1)/S times as large as these classical ones.", "For Cr, Mn, Fe and Ni, r²SCAN's couplings are about 1.2 to 2.2 times too strong (judging by Alaei et al., arXiv:2504.15764). Classical spins order too low, which partly hides that in the temperature.", "The remaining notes are on the crystal's structure and ground state.", "r²SCAN can choose the wrong magnetic order, or give one to a crystal that really has none."], "caution": "Some of these results are doubtful; see the notes after them.", "values": {"curie_temperature_K": null}, "structure": {"cell": {"a": 6.202, "b": 6.216, "c": 7.168, "alpha": 89.89, "beta": 114.68, "gamma": 119.78}, "sites": [["Cr", "1a", 0, 0, 0], ["Nb", "1a", 0.4028, 0.2355, 0.5018], ["Nb", "1a", 0.663, 0.784, 0.4854], ["Nb", "1a", 0.9504, 0.5011, 0.4935], ["Se", "1a", 0.1778, 0.7688, 0.2535], ["Se", "1a", 0.1783, 0.9328, 0.7471], ["Se", "1a", 0.4914, 0.4192, 0.1976], ["Se", "1a", 0.497, 0.5992, 0.7543], ["Se", "1a", 0.843, 0.2492, 0.7558], ["Se", "1a", 0.8594, 0.0988, 0.2566]], "relaxed_in": "r²SCAN", "starting_structure": "a calculated one from the Alexandria database"}, "ground_state": {"method": "r²SCAN", "program": "dft", "energy_above_hull_meV_per_atom": 80, "magnetic_order": "ferromagnetic"}, "notes_on_the_results": {"notes": ["The fit is too poor for any of the figures below to be given as a value. Such a misfit comes from couplings of more than two spins, from orbitals that are filled differently in different orders, or from longer couplings than could be fitted.", "They are fitted to E = −Σ J e·e over pairs of unit vectors, so a positive J favours parallel spins. There are 6 couplings, out to 7.3 Å, which take in those of longer bonds. Of the couplings, 4 are too small to tell from none, and taken as none. The fit misses the energies by 4.9 meV per spin, where those energies span 26 meV per spin. The spins are Cr 3.0 μB, by the orders' net moments.", "The chief couplings in meV, each with the first atom's number of such neighbours: Cr–Cr +4.65 (2 at 6.20 Å), +5.99 (2 at 6.23 Å).", "All of one atom's couplings add up to: Cr +21.3 meV.", "In the model this order is stable against every small turn, so no spiral, canting or other order lies lower.", "In a classical Monte Carlo (UppASD) it orders at 35 K, against 82 K in mean field. In one direction its order has next to no stiffness, since its layers or chains are hardly coupled or since couplings cancel, and a lone layer or chain of such spins never quite orders. So the Monte Carlo's figure is only an estimate: the temperature at which the order spreads across the finite sample that was simulated, or across one of its layers. Whether and where the real crystal orders would depend on its anisotropy and on quantum fluctuations, which are left out. The Curie–Weiss temperature is +82 K for these classical spins.", "Magnons, by UppASD's linear spin-wave theory without anisotropy: their band is 28 meV wide, and some spins twist almost freely, at least in one direction, so no stiffness is given for the long waves.", "The remaining notes are on the crystal's structure and ground state.", "The crystal lies 80 meV per atom above another structure of this formula, one from the Materials Project in space group P6_322.", "Calculated moments can open a gap as narrow as this crystal's in one that is really a metal, as r²SCAN's do in TaSe₂, though a real gap may also be wider."]}, "run_times": {"this_property": ["r²SCAN single point, 18 runs (spin-polarised): from 19 s (20 atoms, 40 k-points) to 87 s (40 atoms, 24 k-points) on 16 vCPUs, summing to 11 min.", "UppASD, classical Heisenberg Monte Carlo temperature scan with the model's ground state and spin waves (1 spin and 2 couplings per cell, supercells of some thousands of spins): 40 s on 16 vCPUs (AMD EPYC).", "Together these used 3.0 vCPU-hours."]}}